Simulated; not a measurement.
{"formula": "Na4BeAlSi4O12Cl", "space_group": "I-4", "property": "elastic stiffness", "method": {"name": "r²SCAN, from the stresses under strains of about 1% with the atoms relaxed, at 0 K", "program": "dft", "known_error": "In our tests of r²SCAN on semiconductors and insulators without moments, the bulk modulus was typically 6% from the measured one (167 crystals), and the shear modulus 4%, mostly too high (57)."}, "notes": ["The constants are the independent ones, in Voigt's notation, with x along a and y in the plane of a and b.", "The first three moduli are a polycrystal's, as Hill's means of Reuss's and Voigt's bounds, and they give the sound speeds and the Debye temperature. The hydrostatic bulk modulus is a single crystal's, in the limit of zero pressure. The minimum conductivity is Cahill's estimate of what vibrations alone would carry in the same solid fully disordered, at high temperature, and isn't the crystal's.", "An elastically stable crystal can still have unstable vibrations.", "The remaining notes are on the crystal's structure and ground state.", "The gap in r²SCAN is typically 20 to 30% too narrow, by our tests."], "caution": "The crystal's structure or ground state is in some doubt; see the notes after the results.", "values": {"bulk_modulus_GPa": 61.8, "shear_modulus_GPa": 36.2, "young_modulus_GPa": 90.8, "poisson_ratio": 0.25, "elastically_stable": true, "elastic_constants_GPa": {"C11": 97.9, "C12": 39.1, "C13": 44.4, "C33": 105, "C44": 44.4, "C66": 38.1, "C16": -2.2}, "density_g_per_cm3": 2.36, "hydrostatic_bulk_modulus_GPa": 61.7, "bulk_modulus_bounds_GPa": [61.7, 61.9], "shear_modulus_bounds_GPa": [35.5, 36.9], "universal_anisotropy_index": 0.21, "bulk_over_shear_modulus": 1.71, "young_moduli_along_x_y_z_GPa": [73.8, 73.8, 76.7], "linear_compressibilities_along_x_y_z_per_TPa": [5.81, 5.81, 4.59], "longitudinal_sound_speed_km_per_s": 6.84, "transverse_sound_speed_km_per_s": 3.92, "mean_sound_speed_km_per_s": 4.35, "debye_temperature_K": 534, "minimum_lattice_thermal_conductivity_W_per_m_K": 1.4}, "measured": ["Measured: bulk modulus 62 GPa (tugtupite).", "Measured: density 2.38 g/cm³ (tugtupite, specific gravity, translucent faceted specimens).", "Measured: density 2.28 g/cm³ (tugtupite)."], "structure": {"cell": {"a": 8.623, "c": 8.869}, "sites": [["Na", "8g", 0.1543, 0.3015, 0.0677], ["Be", "2a", 0, 0, 0], ["Al", "2b", 0, 0, 0.5], ["Si", "8g", 0.0141, 0.2464, 0.7541], ["O", "8g", 0.0385, 0.8474, 0.8992], ["O", "8g", 0.0783, 0.1476, 0.6125], ["O", "8g", 0.1329, 0.6508, 0.6909], ["Cl", "2c", 0, 0.5, 0.25]], "relaxed_in": "r²SCAN", "starting_structure": "a measured one from the Crystallography Open Database"}, "ground_state": {"method": "r²SCAN", "program": "dft", "energy_above_hull_meV_per_atom": 0, "magnetic_order": "none"}, "notes_on_the_results": {"notes": ["The remaining notes are on the crystal's structure and ground state.", "Learned potentials relaxed some other structures of this formula and put them higher, and DFT didn't calculate them, so one may still be lower."]}, "run_times": {"this_property": ["r²SCAN relaxation in a fixed cell for the elastic constants, 5 runs (23 atoms, 4×4×4 k-mesh): from 16 s (3 steps) to 36 s (5 steps) on 16 vCPUs (AMD EPYC), summing to 2.2 min."]}}